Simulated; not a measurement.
{"formula": "K4Br3Cl", "space_group": "Cmmm", "property": "effective masses", "method": {"name": "r²SCAN+rVV10 without spin–orbit coupling or phonons, as the bare bands' conductivity masses, averaged over each edge's carriers at 300 K", "program": "The DFT code and BoltzTraP2 26.3.1", "known_error": "We have no test on bands as narrow as its holes', whose masses depend strongly on the functional, and whose real carriers often hop as small polarons, while in our tests the electrons' masses of 12 semiconductors were 8% off HSE06's."}, "notes": ["A carrier's mass is the harmonic mean over directions.", "The distance to the next band is the least at one k-point, among the states within 0.1 eV of the edge.", "The remaining notes are on the crystal's structure and ground state.", "The gap of a halide in r²SCAN+rVV10 is typically 25 to 35% too narrow, by our tests."], "structure": {"cell": {"a": 9.148, "b": 12.932, "c": 4.571}, "sites": [["K", "4g", 0.2418, 0, 0], ["K", "4j", 0, 0.2458, 0.5], ["Br", "2c", 0.5, 0, 0.5], ["Br", "4e", 0.25, 0.25, 0], ["Cl", "2d", 0, 0, 0.5]], "relaxed_in": "r²SCAN+rVV10", "starting_structure": "a calculated one from the Alexandria database"}, "values": {"electron_mass_mₑ": 0.4, "electron_density_of_states_mass_mₑ": 0.4, "effective_density_of_conduction_states_at_300_K_per_cm3": 6.3e+18, "conduction_bottom_at": "Γ", "distance_to_the_next_conduction_band_eV": 1.1, "hole_mass_mₑ": 4.1, "hole_masses_by_direction_mₑ": {"along c": 2.5, "along b": 5.7, "along a": 6.7}, "hole_density_of_states_mass_mₑ": 4.5, "effective_density_of_valence_states_at_300_K_per_cm3": 2.4e+20, "valence_top_at": "Γ", "distance_to_the_next_valence_band_eV": 0.0}, "ground_state": {"method": "r²SCAN+rVV10", "program": "dft", "energy_above_hull_meV_per_atom": 4, "magnetic_order": "none"}, "run_times": {"this_property": ["r²SCAN+rVV10 single point with band energies, 2 runs (8 atoms, 32 k-points): 10 s (bands at 30 k-points) and 13 s (bands at 48 k-points) on 4 vCPUs (AMD EPYC).", "r²SCAN+rVV10 single point with band energies, 4 runs (8 atoms, 32 k-points): from 6 s (bands at 143 k-points) to 11 s (bands at 320 k-points) on 16 vCPUs (AMD EPYC), summing to 34 s.", "BoltzTraP2, band interpolation and Boltzmann transport (8 atoms, 8 bands, 272 irreducible k-points): 11 s on 4 vCPUs (Intel Xeon).", "Together these used 11 vCPU-minutes."]}}